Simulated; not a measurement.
{"formula": "ScMnC2", "space_group": "P6_3/mmc", "property": "magnetic moments under pressure", "method": {"name": "r²SCAN, from cells of slightly less and more volume with the shape and atoms relaxed, at 0 K", "program": "dft", "known_error": "In our tests of r²SCAN on three strongly magnetic metals, the net moment's fall with pressure was within 12% of the measured one in two of them, but three times too small in YFe₂, and in 29 crystals whose d ln m/d ln V was 1 or more, another meta-GGA found no magnetic order in half, and typically differed by a factor of two in the rest."}, "notes": ["The remaining notes are on the crystal's structure and ground state.", "A non-collinear magnetic order, of which none was calculated, may be lower.", "r²SCAN can give a metal moments that are too large, or that the real one lacks, and can choose the wrong order."], "caution": "The crystal's structure or ground state is in some doubt; see the notes after the results.", "structure": {"cell": {"a": 3.336, "c": 8.828}, "sites": [["Sc", "2a", 0, 0, 0], ["Mn", "2c", "1/3", "2/3", 0.25], ["C", "4f", "1/3", "2/3", 0.6658]], "relaxed_in": "r²SCAN", "starting_structure": "a calculated one from the Open Quantum Materials Database"}, "values": {"log_moment_slope_with_log_volume": 1.13, "hydrostatic_bulk_modulus_GPa": 174}, "ground_state": {"method": "r²SCAN", "program": "dft", "energy_above_hull_meV_per_atom": 6, "magnetic_order": "antiferromagnetic"}, "notes_on_the_results": {"notes": ["With 2% less and more volume (steps of 0.02 in ln V), and the shape and atoms relaxed, in the same magnetic order, the pressure changes by +3.63 and −3.33 GPa, which is a bulk modulus of 174 GPa. Each 1% of volume changes a by 0.34% and c by 0.31%.", "The integral of the spin density's size, which is 0.80 μB per atom, changes by −2.28% when squeezed and by +2.23% when stretched, so d ln m/d ln V is 1.13.", "The remaining notes are on the crystal's structure and ground state.", "In its magnetic order, a distortion strains the crystal by up to 0.8% and shifts atoms by up to 0.02 Å, which is averaged out in the structure that is given."]}, "run_times": {"this_property": ["r²SCAN relaxation in a fixed cell, 6 runs (16 atoms, 480 k-points, spin-polarised): from 13 s (1 step) to 34 s (4 steps) on 16 vCPUs, summing to 2.4 min."]}}